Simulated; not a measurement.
{"formula": "C8H15F3N4O4", "space_group": "P2_1", "property": "effective masses", "method": {"name": "r²SCAN+rVV10 without spin–orbit coupling or phonons, as the bare bands' conductivity masses, averaged over each edge's carriers at 300 K", "program": "The DFT code and BoltzTraP2 26.3.1"}, "notes": ["A carrier's mass is the harmonic mean over directions.", "The distance to the next band is the least at one k-point, among the states within 0.1 eV of the edge.", "A density-of-states mass gives the effective density of states at 300 K, and can lie under the conductivity mass where a band isn't parabolic.", "Values are capped at 50 mₑ. A heavier mass is only rough, and the interpolation's noise can make it far too light.", "Coordinates of k are in the reciprocal axes of the conventional cell.", "The remaining notes are on the crystal's structure and ground state.", "In a crystal of molecules, the gap in r²SCAN+rVV10 was typically 35 to 45% narrower than by G₀W₀ in our tests."], "caution": "Some of these results are doubtful; see the notes after them.", "values": {"electron_mass_mₑ": "over 50", "electron_masses_by_direction_mₑ": {"along b": 40, "normal to the ab plane": "over 50", "along a": "over 50"}, "electron_density_of_states_mass_mₑ": 24, "effective_density_of_conduction_states_at_300_K_per_cm3": 3e+21, "conduction_bottom_at": "zone-boundary point k = (0, 0.5, 0)", "distance_to_the_next_conduction_band_eV": 0.0, "hole_mass_mₑ": 13, "hole_masses_by_direction_mₑ": {"along b": 5.9, "at 7° from a": 24, "at 7° from the normal to the ab plane": "over 50"}, "hole_density_of_states_mass_mₑ": 13, "effective_density_of_valence_states_at_300_K_per_cm3": 1.1e+21, "valence_top_at": "near k = (0, 0.45, 0.47)", "distance_to_the_next_valence_band_eV": 0.0}, "structure": {"cell": {"a": 10.472, "b": 5.642, "c": 10.346, "beta": 105.54}, "sites": [["C", "2a", 0.0006, 0.0005, 0.2526], ["C", "2a", 0.0797, 0.8998, 0.161], ["C", "2a", 0.1633, 0.2003, 0.7236], ["C", "2a", 0.214, 0.0224, 0.1905], ["C", "2a", 0.2846, 0, 0.0801], ["C", "2a", 0.3034, 0.6327, 0.565], ["C", "2a", 0.3369, 0.7526, 0.0634], ["C", "2a", 0.3588, 0.4418, 0.4862], ["H", "2a", -0.0108, 0.1918, 0.2373], ["H", "2a", 0.0231, 0.6175, 0.3968], ["H", "2a", 0.0236, 0.9305, 0.0566], ["H", "2a", 0.0535, 0.974, 0.3578], ["H", "2a", 0.1086, 0.9335, 0.5907], ["H", "2a", 0.0919, 0.7082, 0.1744], ["H", "2a", 0.1982, 0.4691, 0.8571], ["H", "2a", 0.1992, 0.2125, 0.2029], ["H", "2a", 0.216, 0.049, 0.9842], ["H", "2a", 0.2785, 0.9592, 0.2856], ["H", "2a", 0.3142, -0.0328, 0.7271], ["H", "2a", 0.3631, 0.2326, 0.809], ["H", "2a", 0.3552, 0.3436, 0.0915], ["H", "2a", 0.4526, 0.1525, 0.0391], ["H", "2a", 0.4596, 0.1565, 0.2004], ["O", "2a", 0.1895, 0.704, 0.5076], ["O", "2a", 0.252, 0.59, 0.0306], ["O", "2a", 0.3757, 0.6908, 0.6768], ["O", "2a", 0.4595, 0.7277, 0.0829], ["N", "2a", 0.0739, 0.0706, 0.6364], ["N", "2a", 0.132, 0.403, 0.7739], ["N", "2a", 0.2878, 0.122, 0.7649], ["N", "2a", 0.3953, 0.1733, 0.1058], ["F", "2a", 0.2896, 0.2384, 0.4804], ["F", "2a", 0.3476, 0.5087, 0.3586], ["F", "2a", 0.4864, 0.3918, 0.5429]], "relaxed_in": "r²SCAN+rVV10", "starting_structure": "a measured one from the Crystallography Open Database"}, "ground_state": {"method": "r²SCAN+rVV10", "program": "dft", "energy_above_hull_meV_per_atom": 174, "magnetic_order": "none"}, "notes_on_the_results": {"notes": ["Electrons, whose edge lies at the zone-boundary point k = (0, 0.5, 0): 39.7 mₑ along b, 190 normal to the ab plane and 600 along a, with a harmonic mean of 93. Their density-of-states mass, with all bands and valleys, is 24.2 mₑ. Two bands meet at the edge, to within 5 meV.", "The valence band comes within 0.02 eV of its top at the zone-boundary point k = (0, 0.5, 0) too.", "Holes, whose edge lies at a point near k = (0, 0.45, 0.47): 5.89 mₑ along b, 24.4 at 7° from a and 61 at 7° from the normal to the ab plane, with a harmonic mean of 13.2. Their band comes within 0.02 eV of that edge at the zone-boundary point k = (0, 0.5, 0), where the gap counts as direct. Their density-of-states mass, with all bands and valleys, is 12.8 mₑ. At the edge's own wavevector, the next band lies 0.02 eV lower. Among the states within 0.1 eV of the edge, that vertical distance falls to zero.", "HSE06 puts a band edge in another valley, so the masses may differ from these.", "The remaining notes are on the crystal's structure and ground state.", "Its volume ends 6% smaller than in the measured structure from which it began. The calculation leaves out thermal and zero-point expansion."], "on_the_method": {"known_error": "We have no test on crystals of molecules or on bands as narrow as its electrons' and holes', whose masses depend strongly on the functional, and whose real carriers often hop as small polarons."}}, "run_times": {"this_property": ["r²SCAN+rVV10 single point with band energies, 6 runs (68 atoms, 16 k-points): from 22 s (bands at 44 k-points) to 2.8 min (bands at 320 k-points) on 16 vCPUs, summing to 7.5 min.", "BoltzTraP2, band interpolation and Boltzmann transport (68 atoms, 10 bands, 133 irreducible k-points): 4 s on 4 vCPUs (Intel Xeon).", "Together these used 2.0 vCPU-hours."]}}